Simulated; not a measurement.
{"formula": "Ag4Au8Sb", "space_group": "Pmm2", "property": "Mössbauer parameters", "of": {"nucleus": "197Au"}, "method": {"name": "r²SCAN", "program": "dft", "known_error": "Those of linear gold(I) were 11 to 38% too small, and those of square-planar gold(III) up to 1.9 mm/s off, most of all where the measured one is near zero."}, "notes": ["Spin–orbit coupling is left out, which can move the gradients at and beside Au and Sb. In our tests it moved some heavy elements' by next to nothing, and Bi's in Bi₂Se₃ by over half.", "Where the asymmetry is near 1, the signs and Vzz's axis say little."], "caution": "Some of these results are doubtful; see the notes after them.", "values": {"sites": {"Au1": {"isomer_shift_mm_per_s": null, "quadrupole_splitting_mm_per_s": 0.26, "Vzz_1e21_V_per_m2": 2.43, "asymmetry": 0.05, "Vzz_axis": "along c"}, "Au2": {"isomer_shift_mm_per_s": null, "quadrupole_splitting_mm_per_s": 0.36, "Vzz_1e21_V_per_m2": 3.29, "asymmetry": 0.52, "Vzz_axis": "along a (towards a neighbouring Au)"}, "Au3": {"isomer_shift_mm_per_s": null, "quadrupole_splitting_mm_per_s": -0.27, "Vzz_1e21_V_per_m2": -2.59, "asymmetry": 0.12, "Vzz_axis": "along b"}, "Au4": {"isomer_shift_mm_per_s": null, "quadrupole_splitting_mm_per_s": 1.42, "Vzz_1e21_V_per_m2": 12.7, "asymmetry": 0.58, "Vzz_axis": "along c"}, "Au5": {"isomer_shift_mm_per_s": null, "quadrupole_splitting_mm_per_s": 0.21}, "Au6": {"isomer_shift_mm_per_s": null, "quadrupole_splitting_mm_per_s": -1.12, "Vzz_1e21_V_per_m2": -9.32, "asymmetry": 0.91, "Vzz_axis": "along a (towards a neighbouring Au)"}, "Au7": {"isomer_shift_mm_per_s": null, "quadrupole_splitting_mm_per_s": 0.35, "Vzz_1e21_V_per_m2": 3.21, "asymmetry": 0.31, "Vzz_axis": "along c"}, "Au8": {"isomer_shift_mm_per_s": null, "quadrupole_splitting_mm_per_s": 0.36, "Vzz_1e21_V_per_m2": 3.34, "asymmetry": 0.15, "Vzz_axis": "along c"}}}, "structure": {"cell": {"a": 2.925, "b": 4.707, "c": 17.79}, "sites": [["Ag", "1a", 0, 0, 0], ["Ag", "1b", 0, 0.5, 0.1883], ["Ag", "1c", 0.5, 0, 0.4236], ["Ag", "1d", 0.5, 0.5, 0.6268], ["Au", "1a", 0, 0, 0.2824], ["Au", "1a", 0, 0, 0.5632], ["Au", "1b", 0, 0.5, 0.4756], ["Au", "1b", 0, 0.5, 0.9015], ["Au", "1c", 0.5, 0, 0.1404], ["Au", "1c", 0.5, 0, 0.861], ["Au", "1d", 0.5, 0.5, 0.0468], ["Au", "1d", 0.5, 0.5, 0.3309], ["Sb", "1a", 0, 0, 0.7188]], "relaxed_in": "r²SCAN", "starting_structure": "a calculated one from the Alexandria database"}, "ground_state": {"method": "r²SCAN", "program": "dft", "energy_above_hull_meV_per_atom": 71, "magnetic_order": "none"}, "notes_on_the_results": {"notes": ["The parameters are for atoms at rest. Velocities are for the γ ray of 77.3 keV. The splitting has the sign of eQVzz, for the ground level's tabulated quadrupole moment Q of +547 mb (Stone, IAEA, INDC(NDS)-0833, 2021). A site's number counts its element's sites in the structure's order.", "At Au1 the isomer shift comes out as −0.15 mm/s.", "At Au1, a coarser mesh of k-points changes the quadrupole splitting by 0.06 mm/s.", "At Au2 the isomer shift comes out as +0.98 mm/s.", "At Au2, a coarser mesh of k-points changes the quadrupole splitting by 0.03 mm/s.", "At Au3 the isomer shift comes out as +0.11 mm/s.", "At Au3, a coarser mesh of k-points changes the quadrupole splitting by 0.03 mm/s.", "At Au4 the isomer shift comes out as −0.11 mm/s.", "At Au5 the isomer shift comes out as +0.24 mm/s.", "At Au5, a coarser mesh of k-points changes the quadrupole splitting by 0.06 mm/s.", "So its gradient, in 10²¹ V/m², isn't given as a value: Vzz = +1.80 along b and η = 0.85.", "At Au6 the isomer shift comes out as +0.39 mm/s.", "At Au7 the isomer shift comes out as +0.27 mm/s.", "At Au8 the isomer shift comes out as −0.25 mm/s.", "At Au8, a coarser mesh of k-points changes the quadrupole splitting by 0.08 mm/s.", "By Löwdin's projections in the DFT code, Au4's d orbitals hold 9.80 electrons, and dxy + dx²−y² − (dxz + dyz)/2 − dz² is −0.03, with z along the axis of Vzz; Au6's d orbitals hold 9.75 electrons, and dxy + dx²−y² − (dxz + dyz)/2 − dz² is +0.03, with z along the axis of Vzz; Au8's d orbitals hold 9.79 electrons, and dxy + dx²−y² − (dxz + dyz)/2 − dz² is −0.01, with z along the axis of Vzz. These counts move charge from anions to cations, so they compare only between sites with like neighbours, and to about 0.03 electron. A positive imbalance makes Vzz more positive, but uneven p orbitals, which aren't counted, often outweigh it.", "The isomer shift is against a source in Pt, from the density at the nucleus by a straight line that is fitted to the measured shifts of 12 sites. It misses those by nearly a fifth of their range, so the shift isn't given as a value."]}, "run_times": {"this_property": ["r²SCAN single point with electric field gradients (13 atoms, 756 k-points): 3.0 min on 4 vCPUs (Intel Xeon).", "r²SCAN single point with electric field gradients on a coarser k-mesh as a check (13 atoms, 336 k-points): 2.6 min on 4 vCPUs (Intel Xeon).", "r²SCAN single point (13 atoms, 336 k-points): 24 s on 16 vCPUs (AMD EPYC).", "Together these used 29 vCPU-minutes."]}}